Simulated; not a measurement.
{"formula": "La3Co2Zn4", "space_group": "C2/m", "property": "plasma frequency and Fermi velocity", "method": {"name": "r²SCAN", "program": "The DFT code and BoltzTraP2 26.3.1", "known_error": "In our tests on 28 metals, its plasma frequencies missed the measured ones by 13% in the median and were mostly too high, most of all in the magnets Fe and FeSn, at 1.7 and 2.6 times the measured."}, "notes": ["BoltzTraP2 interpolated the bands from 853 irreducible k-points. The sums over the Fermi surface are at 300 K, without spin–orbit coupling. The plasma frequency is Drude's, unscreened. All electrons are taken to have one mean free path λ, which isn't calculated. Correlations that make electrons heavier are left out.", "These are the figures of the magnetic order that is given, and can change much with that order.", "The remaining notes are on the crystal's structure and ground state.", "r²SCAN puts the magnetic metals Cr, Fe and Co too low in energy beside many of their compounds, so one that has been made can seem unstable, most of all where that element is among its competing phases.", "r²SCAN can give a metal moments that are too large, or that the real one lacks, and can choose the wrong order."], "structure": {"cell": {"a": 10.975, "b": 4.429, "c": 8.461, "beta": 106.26}, "sites": [["La", "2a", 0, 0, 0], ["La", "4i", 0.3301, 0, 0.3446], ["Co", "4i", 0.3944, 0, 0.7247], ["Zn", "4i", 0.0532, 0, 0.3805], ["Zn", "4i", 0.2826, 0, 0.9421]], "relaxed_in": "r²SCAN", "starting_structure": "a calculated one from the Alexandria database"}, "values": {"plasma_frequency_eV": 2.48, "rms_fermi_velocity_1e5_m_per_s": 3.1, "resistivity_times_mean_free_path_1e-16_ohm_m2": 26.5, "lowest_plasma_frequency_eV": 2.03, "highest_plasma_frequency_eV": 2.82, "resistivity_times_mean_free_path_along_best_axis_1e-16_ohm_m2": 21.8, "resistivity_times_mean_free_path_along_worst_axis_1e-16_ohm_m2": 36.3}, "ground_state": {"method": "r²SCAN", "program": "dft", "energy_above_hull_meV_per_atom": 116, "magnetic_order": "antiferromagnetic"}, "notes_on_the_results": {"notes": ["The plasma frequency is 2.82 eV along b, 2.53 at 8° from [10−1] and 2.03 at 7° from [101], with a root mean square of 2.48. On their own k-mesh, these sums have 0.54 states per eV and atom at the Fermi level.", "The resistivity times λ is 21.8 × 10⁻¹⁶ Ω m² along b, 25.0 at 7° from [10−1] and 36.3 at 9° from [101], with a harmonic mean of 26.5."]}, "run_times": {"this_property": ["r²SCAN single point with band energies, 5 runs (9 atoms, 480 k-points, spin-polarised): from 60 s (bands at 128 k-points) to 1.9 min (bands at 853 k-points) on 16 vCPUs (AMD EPYC), summing to 7.3 min.", "BoltzTraP2, band interpolation and Boltzmann transport, 3 runs (9 atoms): from 4 s (10 bands, 128 irreducible k-points) to 6 s (12 bands, 853 irreducible k-points) on 4 vCPUs (Intel Xeon), summing to 15 s.", "Together these used 2.0 vCPU-hours."]}}